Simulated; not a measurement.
{"formula": "Rb5OIBr2", "space_group": "Immm", "property": "Bader charges", "method": {"name": "r²SCAN+rVV10, with Bader's analysis of the density", "program": "our DFT code", "known_error": "In our tests on over 100 crystals, our DFT code's and VASP's mean charges of an element differed by 0.01 e in the median, and by about 0.3 e at most, in perchlorates, where our DFT code's match a calculation with all the electrons."}, "notes": ["A Bader charge is not an oxidation state: in a salt it's usually smaller, and in an alloy it also counts how the atoms share the space.", "Our own script averages the atoms' charges, and gives any maximum of the density on a bond between two like atoms of a non-metal or metalloid to those atoms.", "The values leave out spin–orbit coupling.", "The remaining notes are on the crystal's structure and ground state.", "The gap in r²SCAN+rVV10 is typically 20 to 30% too narrow, by our tests."], "structure": {"cell": {"a": 5.365, "b": 7.845, "c": 16.227}, "sites": [["Rb", "2a", 0, 0, 0], ["Rb", "8l", 0, 0.2652, 0.3777], ["O", "2b", 0, 0.5, 0.5], ["I", "2d", 0.5, 0, 0.5], ["Br", "4i", 0, 0, 0.2085]], "relaxed_in": "r²SCAN+rVV10", "starting_structure": "a calculated one from the Alexandria database"}, "values": {"mean_charges_e": {"Rb": 0.8, "O": -1.51, "I": -0.83, "Br": -0.84}, "mean_basin_volumes_Å3": {"Rb": 29.3, "O": 19.8, "I": 63.8, "Br": 47.8}}, "ground_state": {"method": "r²SCAN+rVV10", "program": "our DFT code", "energy_above_hull_meV_per_atom": 14, "magnetic_order": "none"}, "notes_on_the_results": {"notes": ["The basins leave out 5% of the cell, where the density is under 0.001 electrons per bohr³."]}, "run_times": {"this_property": ["Our DFT code, r²SCAN+rVV10 single point with Bader charges (9 atoms, 135 k-points): 16 s on 4 vCPUs (AMD EPYC)."]}}